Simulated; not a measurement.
{"formula": "Ba5Zn2In", "space_group": "I4/mcm", "property": "electric field gradients and quadrupole couplings", "method": {"name": "r²SCAN", "program": "dft", "known_error": "These runs use the DFT code's usual PAW data, as the ground state did."}, "notes": ["The gradients are for atoms at rest. Vzz is the tensor's principal value of largest size. A coupling is the size of eQVzz/h, for the isotope's tabulated quadrupole moment Q (Stone, IAEA, INDC(NDS)-0833, 2021). A site's number counts its element's sites in the structure's order.", "Spin–orbit coupling is left out, which can move the gradients at and beside In. In our tests it moved some heavy elements' by next to nothing, and Bi's in Bi₂Se₃ by over half."], "caution": "Some of these results are doubtful; see the notes after them.", "values": {"sites": {"Ba1": {"Vzz_1e21_V_per_m2": 5.89, "asymmetry": 0.28, "isotope": "137Ba", "quadrupole_coupling_size_MHz": 33.6, "highest_NQR_line_MHz": 17.0}, "Ba2": {"Vzz_1e21_V_per_m2": 5.2, "asymmetry": 0.29, "isotope": "137Ba", "quadrupole_coupling_size_MHz": 29.7, "highest_NQR_line_MHz": 15.0}, "Zn": {"Vzz_1e21_V_per_m2": 1.7, "asymmetry": 0.32, "isotope": "67Zn", "quadrupole_coupling_size_MHz": 5.02, "highest_NQR_line_MHz": 1.48}, "In": {"Vzz_1e21_V_per_m2": -2.95, "asymmetry": 0.19, "Vzz_axis": "at right angles to c", "isotope": "115In", "quadrupole_coupling_size_MHz": 55.1, "highest_NQR_line_MHz": 9.15}}}, "structure": {"cell": {"a": 8.721, "c": 17.96}, "sites": [["Ba", "4c", 0, 0, 0], ["Ba", "16l", 0.1851, 0.6851, 0.1452], ["Zn", "8h", 0.3995, 0.8995, 0], ["In", "4a", 0, 0, 0.25]], "relaxed_in": "r²SCAN", "starting_structure": "a calculated one from the Alexandria database"}, "ground_state": {"method": "r²SCAN", "program": "dft", "energy_above_hull_meV_per_atom": 23, "magnetic_order": "ferrimagnetic"}, "notes_on_the_results": {"notes": ["At Ba1, Ba2 and Zn, a coarser mesh of k-points may change the gradient by up to a quarter, or by 0.04 × 10²¹ V/m² where it is small.", "The gradients are those of the magnetic state, whose order, uneven filling of the orbitals or slight distortion can give a site a gradient or an asymmetry that the structure's symmetry forbids. Where it makes a site's atoms differ, the largest is given. Vzz runs from +4.93 to +5.20 at Ba2 and from +1.47 to +1.70 at Zn. An NQR line leaves out the hyperfine field of that order, which would split it.", "The remaining notes are on the crystal's structure and ground state.", "DFT often gives a metal weak moments that the real one lacks, so this one's may not be real.", "In its magnetic order, a distortion strains the crystal by up to 2.0% and shifts atoms by up to 0.07 Å, which is averaged out in the structure that is given."]}, "run_times": {"this_property": ["r²SCAN single point with electric field gradients (16 atoms, 288 k-points, spin-polarised): 3.1 min on 16 vCPUs (Intel Xeon).", "r²SCAN single point with electric field gradients on a coarser k-mesh as a check (16 atoms, 128 k-points, spin-polarised): 11 min on 4 vCPUs (Intel Xeon).", "Together these used 95 vCPU-minutes."]}}